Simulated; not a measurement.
{"formula": "EuPdCd", "space_group": "Pnma", "property": "optical response and colour of a metal", "method": {"name": "r²SCAN", "program": "our DFT code", "known_error": "In our tests on 21 metals, its reflectance near 633 nm missed the measured one by 4 percentage points in the median, but by 19 to 28 in copper, TiN and AuAl₂, and in an earlier test by 38 in VN."}, "notes": ["The spectrum is that of independent particles, without local fields or spin–orbit coupling. The free electrons' damping isn't calculated, but taken as 0.1 eV. The transitions between bands are smeared by 0.1 eV, and their lifetimes, which would smooth peaks and dips, are left out.", "A reflectance is a flat surface's at normal incidence, and the colour is that of its mirror reflection in daylight. They and ε are means over polarisations. The film is free-standing and has that mean ε, and the sunlight is AM1.5G. The sphere is far smaller than the wavelength, and a value for a range is a mean over photon energy.", "These are the figures of the magnetic order that is given, and can change much with that order. The plasma energy and colour can be far off if the moments are false. r²SCAN misplaces the f levels of Eu, so the transitions from or to them are unreliable.", "The lowest plasmon is taken as the first energy at which ε₁ rises through zero with an ε₂ under 2, or under 5 if that zero is sharp. The strongest peak of energy loss can lie far higher. Over 8 eV ε₁ often grazes zero, so the plasmon can be many eV wide, and another zero could have counted. Its energy hasn't been tested against measurement.", "The remaining notes are on the crystal's structure and ground state.", "r²SCAN puts Eu's filled 4f levels too high, which narrows the gap of a compound of divalent Eu or closes it, and its volume can be 5% too small.", "r²SCAN can choose the wrong magnetic order in a metal."], "caution": "The crystal's structure or ground state is in some doubt; see the notes after the results.", "structure": {"cell": {"a": 7.41, "b": 4.372, "c": 8.645}, "sites": [["Eu", "4c", 0.0361, 0.25, 0.181], ["Pd", "4c", 0.2609, 0.25, 0.8725], ["Cd", "4c", 0.1402, 0.25, 0.5619]], "relaxed_in": "r²SCAN", "starting_structure": "a measured one from the Crystallography Open Database"}, "values": {"unscreened_plasma_energy_of_free_electrons_eV": 3.61, "least_unscreened_plasma_energy_over_polarisations_eV": 3.28, "polarisation_of_plasmon_and_onset": "along b", "lowest_plasmon_eV": 11.19, "interband_onset_eV": null, "reflectance_percent": {"450 nm": 49, "550 nm": 53, "633 nm": 57, "650 nm": 57}, "permittivity_at_633_nm": {"ε1": -5.2, "ε2": 14}, "interband_ε2": {"0.5 eV": 65, "0.75 eV": 52, "1 eV": 36, "1.25 eV": 23, "1.5 eV": 20, "2 eV": 13, "3 eV": 9.1, "5 eV": 4.1}, "plasmonic_quality_−ε1/ε2_at_633_nm": 0.37, "colour_CIELAB": {"L*": 78, "a*": 1, "b*": 4, "C*": 4}, "sunlight_absorbed_by_an_opaque_piece_percent": 39, "daylight_through_a_10_nm_film_percent": 33, "width_of_hyperbolic_range_eV": 0.0, "absorption_of_a_small_sphere_in_water_um2_per_um3": {"400 to 700 nm": 24, "700 to 1350 nm": 6.1}, "mean_interband_ε2_from_800_to_2500_nm": 38}, "ground_state": {"method": "r²SCAN", "program": "our DFT code", "energy_above_hull_meV_per_atom": 0, "magnetic_order": "ferromagnetic"}, "repeats": [{"of": "a metal's optical spectrum", "report": ["Where the record gives no value, any figure that this repeat has for it isn't a value either.", "Optical spectrum by independent particles, in VASP with r²SCAN, on the structure that r²SCAN relaxed in our DFT code, without local fields or spin–orbit coupling. It takes from our DFT code what the highest bands add to ε₁. The free electrons' damping isn't calculated, but taken as 0.1 eV. VASP smears the transitions by 0.25 eV, against 0.1 in our DFT code, so more of the lowest ones' absorption can show at 0.5 eV.", "The free electrons' plasma energy is 3.48 eV (3.3 along a, 4.0 along b and 3.0 along c). The plasmon is given for light polarised along b, where the crystal conducts best. That polarisation's ε₁ first rises through zero at 6.67 eV, but with an ε₂ of 2.4 that is too damped to count as a plasmon. With such a loss a zero counts only if its width is under a fifth of its energy, and this one's width is 2.98 eV. The lowest zero that is sharp, or has little loss, is the plasmon at 11.16 eV.", "The transitions between bands give a mean ε₂ of 73 at 0.5 eV, 36 at 1 eV, 14 at 2 eV, 8.8 at 3 eV and 4.2 at 5 eV. For light polarised along b, their ε₂ is already over 1 at 0.3 eV, the lowest energy that is looked at, so no onset is given. A clear window, in which it stays under 1 just above the plasmon, is looked for only where the plasmon lies under 5 eV.", "At 633 nm (1.96 eV) the mean ε is −5.2 + 14i, so that −ε₁/ε₂ is 0.37, and a flat surface reflects 57%, as a mean over polarisations.", "It reflects 49% at 450 nm, 53% at 550 nm and 58% at 650 nm. In daylight that is a lightness L* of 78, with a* = 1 (red is positive and green negative) and b* = 5 (yellow is positive and blue negative), for a chroma of 5.", "An opaque piece absorbs 40% of sunlight (AM1.5G), and a free film 10 nm thick, with its ε averaged over directions, would pass 33% of daylight.", "A sphere of it in water, far smaller than the wavelength, has a cross-section for absorption, in μm² for each μm³, of 24 from 400 to 700 nm and 5.9 from 700 to 1350 nm, as means over photon energy. It has no strong, clear peak between 0.5 and 5 eV, but rises to 112 by 5 eV. The sphere's plasmon needs ε₁ near −3.5 and a small ε₂.", "From 800 to 2500 nm the transitions between bands give a mean ε₂ of 39. Within that range their ε₂ is 73 at 0.5 eV, 51 at 0.75 eV, 36 at 1 eV, 26 at 1.25 eV and 20 at 1.5 eV.", "From 6.67 eV to 7.80 eV, ε₁ is negative for one polarisation and positive for another. But to count as hyperbolic it has to be larger in size than ε₂ in both, and no such range is 0.05 eV wide. Within that stretch it comes nearest at 6.84 eV, where ε is −0.22 + 2.4i along a, 0.22 + 2.5i along b and −0.15 + 2.7i along c.", "These values are from the mean of the spectra on several k-meshes, whose plasma energies are 3.4, 3.5 and 3.6 eV."]}], "notes_on_the_results": {"notes": ["The free electrons' plasma energy is 3.61 eV (3.5 along a, 4.0 along b and 3.3 along c). The plasmon is given for light polarised along b, where the crystal conducts best. That polarisation's ε₁ first rises through zero at 6.67 eV, but with an ε₂ of 2.2 that is too damped to count as a plasmon. With such a loss a zero counts only if its width is under a fifth of its energy, and this one's width is 1.82 eV. The lowest zero that is sharp, or has little loss, is the plasmon at 11.19 eV.", "For light polarised along b, the ε₂ of the transitions between bands is already over 1 at 0.3 eV, the lowest energy that is looked at, so no onset is given. A clear window, in which it stays under 1 just above the plasmon, is looked for only where the plasmon lies under 5 eV.", "The absorption of a small sphere of it in water has no strong, clear peak between 0.5 and 5 eV, but rises to 117 μm² per μm³ by 5 eV. The sphere's plasmon needs ε₁ near −3.5 and a small ε₂.", "From 6.67 eV to 7.79 eV, ε₁ is negative for one polarisation and positive for another. But to count as hyperbolic it has to be larger in size than ε₂ in both, and no such range is 0.05 eV wide. Within that stretch it comes nearest at 6.76 eV, where ε is −0.22 + 2.4i along a, 0.21 + 2.2i along b and −0.05 + 2.6i along c.", "The remaining notes are on the crystal's structure and ground state.", "Learned potentials relaxed some other structures of this formula and put them higher, and DFT didn't calculate them, so one may still be lower."]}, "run_times": {"this_property": ["Our DFT code, r²SCAN single point with independent-particle optics (12 atoms, 360 k-points, 147 empty bands, k·p interpolation between the k-points, spin-polarised): 2.7 h on 16 vCPUs (AMD EPYC)."]}}